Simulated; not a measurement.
{"formula": "Sc2OsTl", "space_group": "P4/mmm", "property": "optical response and colour of a metal", "method": {"name": "r²SCAN", "program": "dft", "known_error": "In our tests on 21 metals, its reflectance near 633 nm missed the measured one by 4 percentage points in the median, but by 19 to 28 in copper, TiN and AuAl₂, and in an earlier test by 38 in VN."}, "notes": ["The spectrum is that of independent particles, without local fields or spin–orbit coupling. The free electrons' damping isn't calculated, but taken as 0.1 eV. The transitions between bands are smeared by 0.1 eV, and their lifetimes, which would smooth peaks and dips, are left out.", "A reflectance is a flat surface's at normal incidence, and the colour is that of its mirror reflection in daylight. They and ε are means over polarisations. The film is free-standing and has that mean ε, and the sunlight is AM1.5G. The sphere is far smaller than the wavelength, and a value for a range is a mean over photon energy. The dip is the lowest clear local minimum from 390 to 750 nm, and its place is only rough.", "The lowest plasmon is taken as the first energy at which ε₁ rises through zero with an ε₂ under 2, or under 5 if that zero is sharp. The strongest peak of energy loss can lie far higher. Over 8 eV ε₁ often grazes zero, so the plasmon can be many eV wide, and another zero could have counted. Its energy hasn't been tested against measurement."], "structure": {"cell": {"a": 3.289, "c": 7.295}, "sites": [["Sc", "2g", 0, 0, 0.2086], ["Os", "1c", 0.5, 0.5, 0], ["Tl", "1d", 0.5, 0.5, 0.5]], "relaxed_in": "r²SCAN", "starting_structure": "a calculated one, made by putting other elements into a structure from the Materials Project or the Crystallography Open Database and relaxing it with the learned potential PET-OMat"}, "values": {"unscreened_plasma_energy_of_free_electrons_eV": 4.67, "least_unscreened_plasma_energy_over_polarisations_eV": 4.02, "polarisation_of_plasmon_and_onset": "along c", "lowest_plasmon_eV": 11.87, "interband_onset_eV": null, "reflectance_percent": {"450 nm": 49, "550 nm": 53, "633 nm": 57, "650 nm": 57}, "permittivity_at_633_nm": {"ε1": 3.3, "ε2": 26}, "dip_in_reflectance": {"wavelength_nm": 440, "reflectance_percent": 49}, "interband_ε2": {"0.5 eV": 42, "0.75 eV": 17, "1 eV": 9.5, "1.25 eV": 12, "1.5 eV": 31, "2 eV": 25, "3 eV": 18, "5 eV": 10}, "colour_CIELAB": {"L*": 78, "a*": 1, "b*": 5, "C*": 5}, "sunlight_absorbed_by_an_opaque_piece_percent": 44, "daylight_through_a_10_nm_film_percent": 20, "width_of_hyperbolic_range_eV": 0.05, "absorption_of_a_small_sphere_in_water_um2_per_um3": {"400 to 700 nm": 13, "700 to 1350 nm": 4.0}, "mean_interband_ε2_from_800_to_2500_nm": 19}, "ground_state": {"method": "r²SCAN", "program": "dft", "energy_above_hull_meV_per_atom": 0, "magnetic_order": "none"}, "notes_on_the_results": {"notes": ["The free electrons' plasma energy is 4.67 eV (4.0 across c and 5.8 along c). The plasmon is given for light polarised along c, where the crystal conducts best. That polarisation's ε₁ first rises through zero at 1.25 eV, but with an ε₂ of 15 that is too damped to count as a plasmon. The lowest zero that is sharp, or has little loss, is the plasmon at 11.87 eV.", "Up to 8 eV, the mean ε₂ of the transitions between bands has local peaks of 43 at 0.5 eV and 32 at 1.6 eV. For light polarised along c, the ε₂ of the transitions between bands is already over 1 at 0.3 eV, the lowest energy that is looked at, so no onset is given. A clear window, in which it stays under 1 just above the plasmon, is looked for only where the plasmon lies under 5 eV.", "At 633 nm, by axis, ε is 6.3 + 31i across c and −2.6 + 16i along c. Depending on the polarisation, it reflects 58% across c and 54% along c, a contrast of 5 points by the unrounded values.", "The absorption of a small sphere of it in water has no strong, clear peak between 0.5 and 5 eV, but rises to 46 μm² per μm³ by 5 eV. The sphere's plasmon needs ε₁ near −3.5 and a small ε₂.", "From 1.01 eV to 1.06 eV the crystal is hyperbolic: ε₁ is negative for one polarisation and positive for another, and in both larger in size than ε₂. The loss matters least at 1.03 eV, where ε is 10 + 8.7i across c and −18 + 16i along c. Its lower end is set by the positive ε₁, and just beyond it ε is 8.5 + 9.1i across c. Its upper end is set by the negative ε₁, and just beyond it ε is −15 + 15i along c."]}, "run_times": {"this_property": ["r²SCAN single point with independent-particle optics (4 atoms, 726 k-points, 363-point k-mesh for the optics, 66 bands, k·p interpolation between the k-points): 45 s on 4 vCPUs (Intel Xeon)."]}}